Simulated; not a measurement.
{"fragment": "Mo(CO)4", "formula": "MoC4O4", "face": "Mo(110)", "about": "Part of a network of reactions for the thermal atomic layer deposition of Mo on itself. The slab was cut from the crystal at rev-vdW-DF2's lattice (a = 3.149 Å), and is 6.7 Å thick, with its lowest 50% of atoms held. In rev-vdW-DF2's tests of this slab with Cl, CO and an adatom, a finer k-mesh than the energies' moved an energy of adsorption by up to 0.03 eV (1.5%), a wider cell (where the site was the same) by 0.02 eV (0.8%), and more held layers by 0.02 eV (0.9%), where the percentages are of those energies' mean size. ", "method": "Plane-wave PAW DFT. rev-vdW-DF2 made the structures and vibrations, from starts that learned potentials proposed, and r²SCAN+rVV10, optB88-vdW and RPBE are single points on those structures. optB88-vdW is close kin to rev-vdW-DF2, so their agreement shows little, and RPBE has no dispersion, so it binds large fragments too weakly. A star marks what is adsorbed. Each fragment is alone in its cell on a clean face, where a film that grows is crowded and rough. Energies are electronic, with no zero-point energy unless they say so. The slab is Mo64, with its lowest 32 atoms held, in a cell of 1.12 nm² by 25 Å, with a dipole correction. Its k-mesh is 2×2 shifted for structures and 3×3 for energies, which are extrapolated from a Gaussian smearing of 0.2 eV. Each energy had a search for lower electronic states. rev-vdW-DF2's also tested for a magnet, and the other methods have spin only where it found one. Free molecules and solids were relaxed in rev-vdW-DF2 too, in cells and meshes of their own, and each method has one cutoff for them and the slab. Atoms count as bonded within 1.22 times the sum of their covalent radii plus 0.1 Å, and hollows of different stacking aren't told apart. Wavenumbers are with the slab held still, so by the reduced mass the stretch of a bond to one of its atoms is too low, by up to about half where that atom is much the lighter.", "search": "The learned potential PET-MAD relaxed 64 starts, which were made by docking it at random sites. It then tried 32 changes to the lowest. Another learned potential relaxed 96 more starts. DFT relaxed 7 of the proposed structures. Its state came from none of those searches' starts, but from a second search or a saddle's descent.", "known_errors": ["Against 9 binding energies of H, O and small molecules on Ru, Rh and Ir, derived from measurements, the mean absolute error was 0.33 eV (29% of the mean size) in rev-vdW-DF2, 0.49 (43%) in r²SCAN+rVV10, 0.33 (29%) in optB88-vdW and 0.29 (25%) in RPBE. In rev-vdW-DF2, all of them were too strong. RPBE's error is mostly that of NH₃ and two alkanes, which it binds too weakly or not at all. In rev-vdW-DF2, 7 differences between them of over 0.2 eV (0.61 on average) were 25% off, and 100% had the right sign. So rev-vdW-DF2 missed our pass mark (0.2 eV and 25%, with differences under 50% off and 85% right in sign). Trends between faces are barely tested. No measured case had a halogen, a precursor or a large ligand, or was on Mo or a compound.", "In all 26 whole reactions that were checked against tabulated enthalpies (of metal halides, carbonyls and RuO₄), all four methods put the way from the gaseous precursor to the film too far uphill, by a mean 1.6 to 1.9 eV a molecule (47% to 57% of the mean size). Their spread doesn't show this error, and how it's shared among the steps is unknown.", "A random 75 early fragments were searched again, about three times as hard and from another seed. In rev-vdW-DF2 that found a state over 0.1 eV lower (3% of a mean formation energy) in 6 of them, by at most 0.8 eV. The larger ones among them had had about 50 to 65 starts on PET-MAD, where later ones have 112."], "first_starts_that_became_something_else_on_PET-MAD": {"Mo(CO)3* + CO*": 14, "Mo(CO)2* + 2 CO*": 2, "MoOC(CO)2* + CO*": 1, "MoC(CO)3* + O*": 1}, "formation_energy_eV": {"reaction": "Mo(solid) + 4 CH4(g) + 4 H2O(g) → Mo(CO)4* + 12 H2(g)", "rev-vdW-DF2": 2.97, "r²SCAN+rVV10": 3.49, "optB88-vdW": 2.78, "RPBE": 5.24, "range": "2.46 eV, 68% of their mean size (0.71 eV without RPBE)", "signs": "agree"}, "in_rev-vdW-DF2": {"bonded": "Mo to 4 Mo; C to 3 Mo (×4); O to 2 Mo; O to 1 Mo", "bonds_to_the_slab_Å": {"Mo1–Mo(s)": [2.54, 2.6, 3.01, 3.02], "C2–Mo(s)": [2.02, 2.46, 2.64], "C4–Mo(s)": [2.16, 2.25, 2.44], "O5–Mo(s)": [2.15, 2.55], "C6–Mo(s)": [2.02, 2.4, 2.65], "C8–Mo(s)": [2.15, 2.26, 2.32], "O9–Mo(s)": [2.06]}, "own_bonds_Å": {"Mo1–C2": 2.6, "Mo1–O3": 2.22, "C2–O3": 1.24, "Mo1–C4": 2.06, "C4–O5": 1.33, "Mo1–C6": 2.58, "Mo1–O7": 2.19, "C6–O7": 1.25, "Mo1–C8": 2.14, "C8–O9": 1.32}, "bader_charge_e": -3.06, "bader_charges_e": {"Mo1": 1.13, "C2": 0.26, "O3": -1.13, "C4": -0.15, "O5": -1.07, "C6": 0.22, "O7": -1.12, "C8": -0.15, "O9": -1.04}, "work_function_eV": {"clean": 4.84, "with_it": 5.16}, "d_band_centre_of_the_bonded_atoms_when_clean_eV": -0.21, "largest_move_of_a_slab_atom_Å": 0.22, "wavenumbers_cm-1": "91 113 121 145 159 183 210 216 253 273 323 330 340 347 367 382 383 391 405 412 424 471 491 1116 1131 1432 1485", "poses_and_their_eV_above_it_on_the_structures_mesh": [["Mo to 4 Mo; C to 3 Mo (×4); O to 2 Mo; O to 1 Mo", 0.0], ["Mo to 4 Mo; C to 3 Mo (×4); O to 1 Mo (×2); O to 3 Mo", 0.52], ["Mo to 4 Mo; C to 2 Mo (×2); O to 2 Mo (×2); C to 3 Mo (×2)", 0.68], ["Mo to 4 Mo; C to 3 Mo (×3); O to 1 Mo; O to 2 Mo", 0.84], ["Mo to 4 Mo; C to 3 Mo (×3); O to 2 Mo (×2); O to 3 Mo", 1.01], ["Mo to 3 Mo; C to 3 Mo (×2); C to 2 Mo; O to 1 Mo; O to 2 Mo", 1.15]], "structure_Å": "Mo1 0.00 0.00 2.01; C2 -2.50 -0.63 1.72; O3 -2.03 -0.35 2.83; C4 -0.54 1.94 1.56; O5 -1.00 3.16 1.86; C6 0.25 -2.55 1.72; O7 0.31 -2.00 2.83; C8 2.08 0.21 1.58; O9 3.14 0.75 2.16; Mo(s) 0.94 1.32 -0.02; Mo(s) 1.91 -1.31 0.08; Mo(s) -1.85 1.25 -0.02; Mo(s) -0.86 -1.29 0.00; Mo(s) -3.55 -1.27 0.12; Mo(s) 0.04 3.80 0.10; Mo(s) -2.70 3.87 0.11; Mo(s) 0.10 -3.81 0.15; Mo(s) 3.64 1.25 0.22"}, "run_times": ["a search for a fragment's poses with the learned potential PET-MAD (73 atoms): 293 s on 16 vCPUs (AMD EPYC).", "relaxations with a learned potential, and not DFT (73 atoms): 35 s on one shared H100.", "rev-vdW-DF2 relaxation of a slab, 8 runs (64 to 73 atoms): 29 to 215 s each on 16 vCPUs (AMD EPYC, AMD EPYC 9755).", "rev-vdW-DF2 single point on a slab, with a search for lower electronic states, 3 runs (64 to 73 atoms): 20 to 517 s each on 16 vCPUs (AMD EPYC, AMD EPYC 9755).", "r²SCAN+rVV10 single point on a slab, with a search for lower electronic states, 2 runs (64 to 73 atoms): 166 to 346 s each on 16 vCPUs (AMD EPYC, AMD EPYC 9755).", "optB88-vdW single point on a slab, with a search for lower electronic states, 2 runs (64 to 73 atoms): 41 to 224 s each on 16 vCPUs (AMD EPYC, AMD EPYC 9755).", "RPBE single point on a slab, with a search for lower electronic states, 2 runs (64 to 73 atoms): 45 to 96 s each on 16 vCPUs (AMD EPYC, AMD EPYC 9755).", "rev-vdW-DF2 force constants of an adsorbate by finite differences in the DFT code, 2 runs (73 atoms): 778 to 883 s each on 16 vCPUs (AMD EPYC 9755)."]}